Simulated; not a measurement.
{"formula": "InPSe2S2", "space_group": "C2", "property": "Raman spectrum", "method": {"name": "harmonic modes at Γ, from force constants by displacements in r²SCAN+rVV10, and Born charges and Raman tensors by perturbation theory in r²SCAN, with Placzek's formula for a powder's areas at 532 nm and 300 K, off resonance", "program": "The DFT code, with our own scripts for the modes, their symmetries and their areas", "known_error": "In our tests on 40 insulators, half of 110 measured Raman lines were met within 1.4%, and nine in ten within 7%; the line of largest area was the one that is measured strongest in 8 of 10 crystals (whose spectra we took from memory), and no efficiency was set against a measured one."}, "notes": ["Strongest means of largest area. Widths aren't calculated, and a narrow line may stand taller.", "Only a few kinds of bond are examined in naming a mode's motion, so it may also stretch others.", "Stability away from Γ wasn't calculated.", "The remaining notes are on the crystal's structure and ground state.", "The gap in r²SCAN+rVV10 is typically 20 to 30% too narrow, by our tests."], "caution": "Some of these results are doubtful; see the notes after them.", "values": {"lines_allowed_by_symmetry": 15, "strongest_line_cm-1": 180, "strongest_line_percent_of_area": 37, "strongest_line_efficiency_1e-9_per_cm_per_sr": 3400, "total_efficiency_1e-9_per_cm_per_sr": 9100, "lines": [{"frequency_cm-1": 55, "symmetry": "B", "area_percent_of_strongest": 36, "kinetic_energy_and_motion": "Se 75%, In 18%; turns PSe₂S₂ groups"}, {"frequency_cm-1": 85, "symmetry": "B", "area_percent_of_strongest": 16, "kinetic_energy_and_motion": "S 74%; turns PSe₂S₂ groups"}, {"frequency_cm-1": 88, "symmetry": "A", "area_percent_of_strongest": 21, "kinetic_energy_and_motion": "Se 62%, In 38%"}, {"frequency_cm-1": 127, "symmetry": "A", "area_percent_of_strongest": 16, "kinetic_energy_and_motion": "S 53%, Se 23%, In 21%"}, {"frequency_cm-1": 129, "symmetry": "B", "area_percent_of_strongest": 9, "kinetic_energy_and_motion": "Se 49%, In 36%"}, {"frequency_cm-1": 168, "symmetry": "B", "area_percent_of_strongest": 13, "kinetic_energy_and_motion": "S 48%, In 31%, P 17%"}, {"frequency_cm-1": 180, "symmetry": "A", "area_percent_of_strongest": 100, "kinetic_energy_and_motion": "Se 88%"}, {"frequency_cm-1": 202, "symmetry": "A", "area_percent_of_strongest": 12, "kinetic_energy_and_motion": "Se 54%, S 38%; bends PSe₂S₂ groups"}, {"frequency_cm-1": 235, "symmetry": "B", "area_percent_of_strongest": 3, "kinetic_energy_and_motion": "Se 56%, In 25%; stretches In–Se"}, {"frequency_cm-1": 285, "symmetry": "A", "area_percent_of_strongest": 25, "kinetic_energy_and_motion": "S 91%; bends PSe₂S₂ groups"}, {"frequency_cm-1": 302, "symmetry": "B", "area_percent_of_strongest": 1, "kinetic_energy_and_motion": "S 80%; bends PSe₂S₂ groups"}, {"frequency_cm-1": 316, "symmetry": "A", "area_percent_of_strongest": 11, "kinetic_energy_and_motion": "S 50%, P 25%, Se 25%; stretches P–Se symmetrically"}, {"frequency_cm-1": 440, "symmetry": "B", "area_percent_of_strongest": 2, "kinetic_energy_and_motion": "P 83%, Se 16%; stretches P–Se antisymmetrically"}, {"frequency_cm-1": 478, "symmetry": "A", "area_percent_of_strongest": "<1", "kinetic_energy_and_motion": "P 54%, S 44%; stretches P–S symmetrically"}, {"frequency_cm-1": 541, "symmetry": "B", "area_percent_of_strongest": 2, "kinetic_energy_and_motion": "P 61%, S 39%; stretches P–S antisymmetrically"}], "optical_modes_by_where_symmetry_allows_them": {"Raman and infrared": "7A + 8B"}, "mean_electronic_permittivity": 5.95}, "structure": {"cell": {"a": 8.134, "b": 9.265, "c": 5.73, "beta": 133.88}, "sites": [["In", "2a", 0, 0, 0], ["P", "2b", 0, 0.2454, 0.5], ["Se", "4c", 0.1996, 0.3735, 0.4427], ["S", "4c", 0.2303, 0.1308, 0.9217]], "relaxed_in": "r²SCAN+rVV10", "starting_structure": "a calculated one from the Open Quantum Materials Database"}, "ground_state": {"method": "r²SCAN+rVV10", "program": "dft", "energy_above_hull_meV_per_atom": 26, "magnetic_order": "none"}, "notes_on_the_results": {"notes": ["In the vibration at 180 cm⁻¹, with the largest move of an atom taken as 0.1 Å, the first-order changes of length include +0.03 Å for P–Se (2.21 Å long), +0.03 Å for In–S (2.52 Å long) and +0.07 Å for In–Se (2.59 Å long).", "With a least direct gap of only 2.43 eV in r²SCAN+rVV10, the Raman strengths are rough, and in our test a gap of 1.2 eV gave ZnO the wrong strongest line. They grow fast as a gap narrows, so any error in the gap shows in them, and a laser of 2.33 eV that is near the real gap, or above it, gives other strengths, by resonance.", "Polar modes are given at their transverse frequencies, with only the Raman area that is scattered within about 15 cm⁻¹ of those. Their longitudinal and oblique waves scatter at other frequencies, up to 563 cm⁻¹, and are left out of the lines, the total and the shares."]}, "run_times": {"this_property": ["r²SCAN+rVV10 finite-difference Γ-point phonons with their ground state (6 atoms, 5×5×5 k-mesh): 34 s on 16 vCPUs (AMD EPYC).", "r²SCAN DFPT permittivity and Born charges with their ground state (6 atoms, 5×5×5 k-mesh, further k-points of its own for the field's response): 9 s on 16 vCPUs (AMD EPYC).", "r²SCAN DFPT Raman tensors and χ⁽²⁾ with their ground state (6 atoms, 4×4×4 k-mesh, further k-points of its own for the field's response): 39 s on 16 vCPUs (AMD EPYC).", "Together these used 22 vCPU-minutes."]}}